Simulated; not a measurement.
{"formula": "PbBiO2Br", "space_group": "Cmcm", "property": "effective masses", "method": {"name": "r²SCAN without spin–orbit coupling or phonons, as the bare bands' conductivity masses, averaged over each edge's carriers at 300 K", "program": "The DFT code and BoltzTraP2 26.3.1", "known_error": "Without spin–orbit coupling, masses in compounds of Tl, Pb, Bi, Po or At can be far off, and in our tests on two lead chalcogenides were about four times the measured ones or more."}, "notes": ["A carrier's mass is the harmonic mean over directions.", "The distance to the next band is the least at one k-point, among the states within 0.1 eV of the edge.", "Spin–orbit coupling on its heavy atoms can change the masses markedly.", "Coordinates of k are in the reciprocal axes of the conventional cell.", "The remaining notes are on the crystal's structure and ground state.", "With spin–orbit coupling a gap in r²SCAN is usually too narrow, so it needn't be nearer the real one than the gap without."], "structure": {"cell": {"a": 5.714, "b": 12.952, "c": 5.648}, "sites": [["Pb", "4c", 0, 0.1013, 0.25], ["Bi", "4c", 0, 0.4158, 0.25], ["O", "8e", 0.2646, 0, 0], ["Br", "4c", 0, 0.7545, 0.25]], "relaxed_in": "r²SCAN", "starting_structure": "a calculated one from the Open Quantum Materials Database"}, "values": {"electron_mass_mₑ": 0.33, "electron_masses_by_direction_mₑ": {"along c": 0.25, "along a": 0.27, "along b": 0.73}, "electron_density_of_states_mass_mₑ": 0.36, "effective_density_of_conduction_states_at_300_K_per_cm3": 5.4e+18, "conduction_bottom_at": "Γ", "distance_to_the_next_conduction_band_eV": 0.51, "hole_mass_mₑ": 1.4, "hole_masses_by_direction_mₑ": {"along c": 0.91, "along a": 1.4, "along b": 3.4}, "hole_density_of_states_mass_mₑ": 3.9, "effective_density_of_valence_states_at_300_K_per_cm3": 1.9e+20, "valence_top_at": "near k = (0.39, 1, 0.41)", "distance_to_the_next_valence_band_eV": 0.0}, "ground_state": {"method": "r²SCAN", "program": "dft", "energy_above_hull_meV_per_atom": 0, "magnetic_order": "none"}, "notes_on_the_results": {"notes": ["The remaining notes are on the crystal's structure and ground state.", "Without spin–orbit coupling, a wide gap in r²SCAN of an oxide of Bi is typically within about 10% of the measured edge of absorption."]}, "run_times": {"this_property": ["r²SCAN single point with band energies, 2 runs (10 atoms, 48 k-points): 8 s (bands at 1 k-point) and 16 s (bands at 58 k-points) on 4 vCPUs (Intel Xeon).", "r²SCAN single point with band energies, 5 runs (10 atoms, 48 k-points): from 10 s (bands at 251 k-points) to 15 s (bands at 320 k-points) on 16 vCPUs (Intel Xeon), summing to 65 s.", "BoltzTraP2, band interpolation and Boltzmann transport (10 atoms, 3 bands, 792 irreducible k-points): 28 s on 4 vCPUs (AMD EPYC).", "Together these used 21 vCPU-minutes."]}}